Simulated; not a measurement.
{"formula": "RbAuNpS3", "space_group": "Cmcm", "property": "electric field gradients and quadrupole couplings", "method": {"name": "r²SCAN+rVV10", "program": "dft", "known_error": "These runs use the DFT code's usual PAW data, as the ground state did."}, "notes": ["The gradients are for atoms at rest. Vzz is the tensor's principal value of largest size. A coupling is the size of eQVzz/h, for the isotope's tabulated quadrupole moment Q (Stone, IAEA, INDC(NDS)-0833, 2021). A site's number counts its element's sites in the structure's order.", "Spin–orbit coupling is left out, which can move the gradients at and beside Au and Np. In our tests it moved some heavy elements' by next to nothing, and Bi's in Bi₂Se₃ by over half.", "The gradients are those of the magnetic state, whose order, uneven filling of the orbitals or slight distortion can give a site a gradient or an asymmetry that the structure's symmetry forbids. Where it makes a site's atoms differ, the largest is given. An NQR line leaves out the hyperfine field of that order, which would split it.", "The remaining notes are on the crystal's structure and ground state.", "A partly filled 5f shell has several states in r²SCAN, and a calculation can end in one that is up to 0.1 eV per atom above the lowest, with another gap and another ranking of the magnetic orders.", "The ground state's moments on neptunium are the spins alone, without the orbital moments that spin–orbit coupling brings. The real moments on neptunium, and their order, may be quite different, or they may vanish.", "r²SCAN puts the filled 5f levels of neptunium too high and the empty ones too low, so the real gap may be much wider than r²SCAN's.", "The ground state leaves out spin–orbit coupling, which may narrow its gap.", "r²SCAN+rVV10 can choose the wrong magnetic order, or give one to a crystal that really has none."], "caution": "Some of these results are doubtful; see the notes after them.", "structure": {"cell": {"a": 4.066, "b": 14.463, "c": 10.337}, "sites": [["Rb", "4c", 0, 0.2594, 0.25], ["Au", "4c", 0, 0.5538, 0.25], ["Np", "4a", 0, 0, 0], ["S", "4c", 0, 0.941, 0.25], ["S", "8f", 0, 0.3759, 0.5387]], "relaxed_in": "r²SCAN+rVV10", "starting_structure": "a guess, made by putting other elements into another crystal's structure, and relaxing or resizing it with learned potentials"}, "values": {"sites": {"Rb": {"Vzz_1e21_V_per_m2": 2.66, "asymmetry": 0.65, "isotope": "87Rb", "quadrupole_coupling_size_MHz": 8.58, "highest_NQR_line_MHz": 4.58}, "Au": {"Vzz_1e21_V_per_m2": -17.9, "asymmetry": 0.19, "Vzz_axis": "along c", "isotope": "197Au", "quadrupole_coupling_size_MHz": 237, "highest_NQR_line_MHz": 119}, "Np": {"Vzz_1e21_V_per_m2": null}, "S1": {"Vzz_1e21_V_per_m2": 4.86, "asymmetry": 0.93, "isotope": "33S", "quadrupole_coupling_size_MHz": 8.16, "highest_NQR_line_MHz": 4.63}, "S2": {"Vzz_1e21_V_per_m2": 9.09, "asymmetry": 0.11, "isotope": "33S", "quadrupole_coupling_size_MHz": 15.3, "highest_NQR_line_MHz": 7.64}}}, "ground_state": {"method": "r²SCAN+rVV10", "program": "dft", "energy_above_hull_meV_per_atom": 0, "magnetic_order": "ferromagnetic", "kind_of_order_is_decided_in_this_method": false}, "notes_on_the_results": {"notes": ["In 10²¹ V/m², Vzz comes out as +13.4 (asymmetry 0.63) at Np. That isn't given as a value, since the f shell may be partly filled, and this calculation can't be relied on for which of its orbitals are filled.", "By Löwdin's projections in the DFT code, Au's d orbitals hold 9.65 electrons, and dxy + dx²−y² − (dxz + dyz)/2 − dz² is +0.11, with z along the axis of Vzz. These counts move charge from anions to cations, so they compare only between sites with like neighbours, and to about 0.03 electron. A positive imbalance makes Vzz more positive, but uneven p orbitals, which aren't counted, often outweigh it.", "The gradient at Au is less sure than the known error says. Those of linear gold(I) were 11 to 38% too small, and those of square-planar gold(III) up to 1.9 mm/s off, most of all where the measured one is near zero.", "Where the asymmetry is near 1, Vzz's sign and axis say little.", "The remaining notes are on the crystal's structure and ground state.", "The magnetic order is undecided, since the states that were compared may fill their orbitals differently."]}, "run_times": {"this_property": ["r²SCAN+rVV10 single point with electric field gradients, 3 runs (12 atoms, 144 k-points, spin-polarised): 2.2 to 2.9 min each on 4 vCPUs (Intel Xeon), summing to 7.7 min.", "r²SCAN+rVV10 search for the lowest filling of the orbitals with electric field gradients (12 atoms, 144 k-points, spin-polarised): 21 min on 4 vCPUs (Intel Xeon).", "r²SCAN+rVV10 single point (12 atoms, 144 k-points, spin-polarised): 3.9 min on 16 vCPUs (Intel Xeon).", "Together these used 2.9 vCPU-hours."]}}